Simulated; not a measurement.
{"formula": "Ti5Ir", "space_group": "Cmmm", "property": "magnetic moments under pressure", "method": {"name": "r²SCAN, from cells of slightly less and more volume with the shape and atoms relaxed, at 0 K", "program": "dft", "known_error": "In our tests of r²SCAN on three strongly magnetic metals, the net moment's fall with pressure was within 12% of the measured one in two of them, but three times too small in YFe₂, and in 29 crystals whose d ln m/d ln V was 1 or more, another meta-GGA found no magnetic order in half, and typically differed by a factor of two in the rest."}, "notes": ["The values leave out spin–orbit coupling.", "The remaining notes are on the crystal's structure and ground state.", "A non-collinear magnetic order, of which none was calculated, may be lower.", "r²SCAN can give a metal moments that are too large, or that the real one lacks, and can choose the wrong order."], "caution": "The crystal's structure or ground state is in some doubt; see the notes after the results.", "structure": {"cell": {"a": 3.132, "b": 13.859, "c": 4.485}, "sites": [["Ti", "2a", 0, 0, 0], ["Ti", "4i", 0, 0.3329, 0], ["Ti", "4j", 0, 0.1596, 0.5], ["Ir", "2c", 0.5, 0, 0.5]], "relaxed_in": "r²SCAN", "starting_structure": "a calculated one from the Alexandria database"}, "values": {"log_moment_slope_with_log_volume": 2.07, "hydrostatic_bulk_modulus_GPa": 137}, "ground_state": {"method": "r²SCAN", "program": "dft", "energy_above_hull_meV_per_atom": 51, "magnetic_order": "antiferromagnetic"}, "notes_on_the_results": {"notes": ["With 2% less and more volume (steps of 0.02 in ln V), and the shape and atoms relaxed, in the same magnetic order, the pressure changes by +2.85 and −2.63 GPa, which is a bulk modulus of 137 GPa. Each 1% of volume changes a by 0.39%, b by 0.29% and c by 0.32%.", "The integral of the spin density's size, which is 0.60 μB per atom, changes by −4.19% when squeezed and by +4.10% when stretched, so d ln m/d ln V is 2.07.", "The remaining notes are on the crystal's structure and ground state.", "In its magnetic order, a distortion strains the crystal by up to 0.9% and shifts atoms by up to 0.02 Å, which is averaged out in the structure that is given."]}, "run_times": {"this_property": ["r²SCAN relaxation in a fixed cell, 9 runs (12 atoms, 448 k-points, spin-polarised): from 33 s (2 steps) to 2.5 min (4 steps) on 16 vCPUs, summing to 11 min."]}}